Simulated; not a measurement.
{"formula": "Y5NiPb3", "space_group": "P6_3/mcm", "property": "Bader charges", "method": {"name": "r²SCAN, with Bader's analysis of the density", "program": "our DFT code", "known_error": "In our tests on over 100 crystals, our DFT code's and VASP's mean charges of an element differed by 0.01 e in the median, and by about 0.3 e at most, in perchlorates, where our DFT code's match a calculation with all the electrons."}, "notes": ["Sites are numbered by element in the order of the structure's list, and are given only where an element's atoms differ by 0.05 e or more.", "A Bader charge is not an oxidation state: in a salt it's usually smaller, and in an alloy it also counts how the atoms share the space.", "Our own script averages the atoms' charges, and gives any maximum of the density on a bond between two like atoms of a non-metal or metalloid to those atoms.", "Electrons between the atoms, as in an electride, count as an atom's unless the density has a maximum there.", "The values leave out spin–orbit coupling."], "structure": {"cell": {"a": 9.118, "c": 6.756}, "sites": [["Y", "4d", "1/3", "2/3", 0], ["Y", "6g", 0.2377, 0, 0.25], ["Ni", "2b", 0, 0, 0], ["Pb", "6g", 0.6002, 0, 0.25]], "relaxed_in": "r²SCAN", "starting_structure": "a calculated one from the Materials Cloud three-dimensional crystals database, as copied in the data set Massive Atomic Diversity"}, "values": {"mean_charges_e": {"Y": 1.54, "Ni": -1.66, "Pb": -2.0}, "charges_of_unlike_sites_e": {"Y1": 1.46, "Y2": 1.58}, "mean_basin_volumes_Å3": {"Y": 18.0, "Ni": 25.1, "Pb": 42.6}}, "ground_state": {"method": "r²SCAN", "program": "our DFT code", "energy_above_hull_meV_per_atom": 20, "magnetic_order": "none"}, "run_times": {"this_property": ["Our DFT code, r²SCAN single point with Bader charges (18 atoms, 288 k-points): 24 s on 16 vCPUs (AMD EPYC)."]}}